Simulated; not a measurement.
{"formula": "Sr2AcPaP4", "space_group": "P2/m", "property": "orbital make-up of the electronic states", "method": {"name": "r²SCAN+rVV10, with Löwdin's projections of the states", "program": "our DFT code", "known_error": "In our tests on 61 crystals, our DFT code and VASP agreed within 0.05 eV on a centre and 1 point on a share nine times in ten, but another choice of orbitals often changes a share by 10 to 60% of itself, and typically moves a centre by 0.1 eV, or by 0.3 for an early metal's d and 0.7 for a metal's p."}, "notes": ["Our DFT code projects the states on free atoms' orbitals, made orthogonal by Löwdin's method, and our own script averages over energy, so counts and shares are approximate.", "A shell's centre is the mean energy of the middle 80% of its filled states, over all its element's atoms, and its marks are the means around their 10% and 90% points. Its count includes its share of the bonds, so a formally empty shell has one too.", "In reality the 5f states of Pa are much changed by spin–orbit coupling and by correlation, which are left out, so their figures are only a rough guide.", "The shares of the highest filled and the lowest empty state are means over any states that are degenerate with them. Those within 0.3 eV can differ, since a flatter band nearby can outweigh that state.", "The rest of the states lies in shells that aren't named, such as most elements' outer s, or in no orbital, as between the atoms. Most metals' empty p shells aren't projected on, so their neighbours' counts and shares take in part of that weight.", "The empty d shell of Sr is projected on for the shares, and not for the counts.", "The d shells of Sr, Ac and Pa are wide enough to take in part of the neighbours' states, so their weight in the filled states can be too high.", "The f shell of Ac is empty in the free atom, so its count is mixed in from other states, and its weight in the filled states depends much on the projection.", "The remaining notes are on the crystal's structure and ground state.", "Few compounds of Pa have been made, so a missing competing phase is likelier than usual."], "caution": "The crystal's structure or ground state is in some doubt; see the notes after the results.", "structure": {"cell": {"a": 7.412, "b": 4.285, "c": 7.444, "beta": 109.36}, "sites": [["Sr", "1a", 0, 0, 0], ["Sr", "1f", 0, 0.5, 0.5], ["Ac", "1e", 0.5, 0.5, 0], ["Pa", "1g", 0.5, 0, 0.5], ["P", "2m", 0.2728, 0, 0.7289], ["P", "2n", 0.2805, 0.5, 0.2811]], "relaxed_in": "r²SCAN+rVV10", "starting_structure": "a calculated one from the Alexandria database"}, "values": {"filled_shells": {"Ac 6d": {"electrons_per_atom": 2.0, "centre_eV": null, "lower_mark_eV": null, "upper_mark_eV": -0.9}, "Ac 5f": {"electrons_per_atom": 0.4, "centre_eV": -2.48, "lower_mark_eV": -8.7, "upper_mark_eV": -0.5}, "Pa 6d": {"electrons_per_atom": 2.9, "centre_eV": null, "lower_mark_eV": null, "upper_mark_eV": -1.2}, "Pa 5f": {"electrons_per_atom": 1.6, "centre_eV": -1.03, "lower_mark_eV": -2.7, "upper_mark_eV": -0.5}, "P 3p": {"electrons_per_atom": 4.1, "centre_eV": -1.55, "lower_mark_eV": -2.8, "upper_mark_eV": -0.6}}, "shares_within_0.3_eV_of_the_valence_band_top_percent": {"P 3p": 71, "Sr 4d": 9, "Pa 5f": 7, "Ac 5f": 6, "Ac 6d": 2, "Pa 6d": 1, "the rest": 3}, "shares_within_0.3_eV_of_the_conduction_band_bottom_percent": {"Sr 4d": 34, "Pa 6d": 22, "Pa 5f": 18, "Ac 6d": 17, "P 3p": 5, "Ac 5f": 1, "the rest": 4}, "shares_of_the_highest_filled_state_percent": {"P 3p": 78, "Sr 4d": 10, "Ac 5f": 8, "Pa 6d": 1, "the rest": 3}, "shares_of_the_lowest_empty_state_percent": {"Sr 4d": 42, "Pa 6d": 34, "Ac 6d": 18, "P 3p": 3, "the rest": 4}}, "ground_state": {"method": "r²SCAN+rVV10", "program": "our DFT code", "energy_above_hull_meV_per_atom": 42, "magnetic_order": "none"}, "notes_on_the_results": {"notes": ["Part of Ac 6d lies far down, among the s bands, which pull its lower mark down to −9.0 eV, and can pull its centre too, which comes out at −2.85 eV, so neither is given as a value.", "Part of Pa 6d lies far down, among the s bands, which pull its lower mark down to −9.1 eV, and can pull its centre too, which comes out at −3.14 eV, so neither is given as a value.", "Energies are from the valence-band top, and states are counted down to −12 eV, or −17 for Ac 6d, Pa 6d and P 3p. A shell may have gaps between its marks, so its centre is a mean and needn't be a level. Weight in a distant band can pull a mark far out, and the centre too.", "The remaining notes are on the crystal's structure and ground state.", "At its size, the gap in r²SCAN+rVV10 is typically 20 to 40% too narrow, by our tests, and can be under half the real one."]}, "run_times": {"this_property": ["Our DFT code, r²SCAN+rVV10 single point with density of states, 2 runs (8 atoms, 140 k-points, 832-point k-mesh for the density of states): 49 to 58 s each on 16 vCPUs (Intel Xeon).", "Of these, the runs added for the analysis of the shells (methods run: r²SCAN+rVV10) used 15 vCPU-minutes.", "Of these, the runs added for the analysis of the band edges (methods run: r²SCAN+rVV10) used 13 vCPU-minutes.", "A calculation may also rest on runs that weren't added for it."]}}